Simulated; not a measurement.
{"series": "Responses to fields and strains: AlN with 2n Ca on cation sites and n V on cation sites, in a cell of 48 formula units, stress-free", "what_changes": "the number n", "about": "These values are gathered from the members' own records, and the series may have further members that aren't given here. A pair of members is compared in the methods that have both. The methods disagree on it if two put it in opposite orders, each by more than any stated margin, and it's otherwise too close to tell if one is within that margin. Signs are counted likewise. A percentage is null where the mean size is within the margin. Agreement between methods doesn't show that they're right.", "quantities": [{"quantity": "the wurtzite phase's static permittivity along c", "methods_and_checks": ["DFT, for one domain at 0 K, from structures that the learned potential PET-MAD proposed. Each functional has its own relaxations. Against measurements, the static permittivity of stress-free cells in r²SCAN+rVV10 had errors of −35 to +15% (9 values) in AlN and its alloys."], "members": [{"member": "n = 0 (Al48N48)", "r²SCAN+rVV10": 9.15, "r²SCAN": 9.17, "PBEsol": 9.79, "LDA": 9.53, "HSE06": 9.15}, {"member": "n = 1 (Al45Ca2VN48)", "r²SCAN+rVV10": 10.0, "r²SCAN": 10.02, "PBEsol": 10.76, "LDA": 10.49, "HSE06": 9.94}, {"member": "n = 2 (Al42Ca4V2N48)", "r²SCAN+rVV10": 10.58, "r²SCAN": 10.61, "PBEsol": 11.4, "LDA": 11.12, "HSE06": 10.51}, {"member": "n = 4 (Al36Ca8V4N48)", "r²SCAN+rVV10": 11.76, "r²SCAN": 11.79, "PBEsol": 12.81, "LDA": 12.57, "HSE06": 11.64}, {"member": "n = 6 (Al30Ca12V6N48)", "note": "No value in r²SCAN+rVV10. It had 1 of its 24 columns turn over."}, {"member": "n = 8 (Al24Ca16V8N48)", "r²SCAN+rVV10": 13.98, "r²SCAN": 14.37, "PBEsol": 14.89, "LDA": 14.74, "HSE06": 13.81}], "agreement": {"margin": 0.05, "all methods": {"on_each_member's_sign": {"agree": 5, "disagree": 0}, "on_each_pair's_order": {"agree": 10, "disagree": 0}}, "r²SCAN against r²SCAN+rVV10": {"on_each_member's_sign": {"agree": 5, "disagree": 0}, "on_each_pair's_order": {"agree": 10, "disagree": 0}, "mean_difference": 0.098, "mean_absolute_difference_as_percent_of_the_mean_size": 0.9, "mean_absolute_difference_in_changes_between_members_as_percent_of_their_mean_size": 6.6}, "PBEsol against r²SCAN+rVV10": {"on_each_member's_sign": {"agree": 5, "disagree": 0}, "on_each_pair's_order": {"agree": 10, "disagree": 0}, "mean_difference": 0.836, "mean_absolute_difference_as_percent_of_the_mean_size": 7.5, "mean_absolute_difference_in_changes_between_members_as_percent_of_their_mean_size": 8.5}, "LDA against r²SCAN+rVV10": {"on_each_member's_sign": {"agree": 5, "disagree": 0}, "on_each_pair's_order": {"agree": 10, "disagree": 0}, "mean_difference": 0.596, "mean_absolute_difference_as_percent_of_the_mean_size": 5.4, "mean_absolute_difference_in_changes_between_members_as_percent_of_their_mean_size": 9.9}, "HSE06 against r²SCAN+rVV10": {"on_each_member's_sign": {"agree": 5, "disagree": 0}, "on_each_pair's_order": {"agree": 10, "disagree": 0}, "mean_difference": -0.084, "mean_absolute_difference_as_percent_of_the_mean_size": 0.8, "mean_absolute_difference_in_changes_between_members_as_percent_of_their_mean_size": 3.5}}}, {"quantity": "the wurtzite phase's e33, in C/m²", "methods_and_checks": ["DFT, for one domain at 0 K, from structures that the learned potential PET-MAD proposed. Each functional has its own relaxations. Against measurements, the constants e of stress-free cells in r²SCAN+rVV10 had errors of −13 to +24% (14 values) in AlN and its alloys."], "members": [{"member": "n = 0 (Al48N48)", "r²SCAN+rVV10": 1.51, "r²SCAN": 1.46, "PBEsol": 1.59, "LDA": 1.64, "HSE06": 1.53}, {"member": "n = 1 (Al45Ca2VN48)", "r²SCAN+rVV10": 1.54, "r²SCAN": 1.49, "PBEsol": 1.62, "LDA": 1.69, "HSE06": 1.55}, {"member": "n = 2 (Al42Ca4V2N48)", "r²SCAN+rVV10": 1.58, "r²SCAN": 1.53, "PBEsol": 1.67, "LDA": 1.76, "HSE06": 1.57}, {"member": "n = 4 (Al36Ca8V4N48)", "r²SCAN+rVV10": 1.47, "r²SCAN": 1.39, "PBEsol": 1.6, "LDA": 1.72, "HSE06": 1.39}, {"member": "n = 6 (Al30Ca12V6N48)", "note": "No value in r²SCAN+rVV10. It had 1 of its 24 columns turn over."}, {"member": "n = 8 (Al24Ca16V8N48)", "r²SCAN+rVV10": 0.77, "r²SCAN": 0.63, "PBEsol": 0.84, "LDA": 0.93, "HSE06": 0.91}], "agreement": {"margin": 0.015, "all methods": {"on_each_member's_sign": {"agree": 5, "disagree": 0}, "on_each_pair's_order": {"agree": 8, "disagree": 2}}, "r²SCAN against r²SCAN+rVV10": {"on_each_member's_sign": {"agree": 5, "disagree": 0}, "on_each_pair's_order": {"agree": 10, "disagree": 0}, "mean_difference": -0.074, "mean_absolute_difference_as_percent_of_the_mean_size": 5.4, "mean_absolute_difference_in_changes_between_members_as_percent_of_their_mean_size": 12.4}, "PBEsol against r²SCAN+rVV10": {"on_each_member's_sign": {"agree": 5, "disagree": 0}, "on_each_pair's_order": {"agree": 9, "disagree": 0, "too_close_to_tell": 1}, "mean_difference": 0.09, "mean_absolute_difference_as_percent_of_the_mean_size": 6.6, "mean_absolute_difference_in_changes_between_members_as_percent_of_their_mean_size": 7.7}, "LDA against r²SCAN+rVV10": {"on_each_member's_sign": {"agree": 5, "disagree": 0}, "on_each_pair's_order": {"agree": 8, "disagree": 2}, "mean_difference": 0.174, "mean_absolute_difference_as_percent_of_the_mean_size": 12.7, "mean_absolute_difference_in_changes_between_members_as_percent_of_their_mean_size": 16.0}, "HSE06 against r²SCAN+rVV10": {"on_each_member's_sign": {"agree": 5, "disagree": 0}, "on_each_pair's_order": {"agree": 10, "disagree": 0}, "mean_difference": 0.016, "mean_absolute_difference_as_percent_of_the_mean_size": 3.8, "mean_absolute_difference_in_changes_between_members_as_percent_of_their_mean_size": 27.8}}}, {"quantity": "the wurtzite phase's d33 with its plane clamped, in pm/V", "methods_and_checks": ["DFT, for one domain at 0 K, from structures that the learned potential PET-MAD proposed. Each functional has its own relaxations. Against measurements, the constants d of stress-free cells in r²SCAN+rVV10 had errors of −22 to +28% (9 values) in AlN and its alloys."], "members": [{"member": "n = 0 (Al48N48)", "r²SCAN+rVV10": 3.92, "r²SCAN": 3.81, "PBEsol": 4.48, "LDA": 4.43, "HSE06": 4.02}, {"member": "n = 1 (Al45Ca2VN48)", "r²SCAN+rVV10": 4.48, "r²SCAN": 4.34, "PBEsol": 5.15, "LDA": 5.13, "HSE06": 4.52}, {"member": "n = 2 (Al42Ca4V2N48)", "r²SCAN+rVV10": 5.14, "r²SCAN": 4.97, "PBEsol": 5.95, "LDA": 5.99, "HSE06": 5.14}, {"member": "n = 4 (Al36Ca8V4N48)", "r²SCAN+rVV10": 5.63, "r²SCAN": 5.31, "PBEsol": 6.72, "LDA": 6.92, "HSE06": 5.33}, {"member": "n = 6 (Al30Ca12V6N48)", "note": "No value in r²SCAN+rVV10. It had 1 of its 24 columns turn over."}, {"member": "n = 8 (Al24Ca16V8N48)", "r²SCAN+rVV10": 4.08, "r²SCAN": 3.53, "PBEsol": 4.78, "LDA": 5.02, "HSE06": 5.64}], "agreement": {"margin": 0.05, "all methods": {"on_each_member's_sign": {"agree": 5, "disagree": 0}, "on_each_pair's_order": {"agree": 6, "disagree": 4}}, "r²SCAN against r²SCAN+rVV10": {"on_each_member's_sign": {"agree": 5, "disagree": 0}, "on_each_pair's_order": {"agree": 9, "disagree": 1}, "mean_difference": -0.258, "mean_absolute_difference_as_percent_of_the_mean_size": 5.5, "mean_absolute_difference_in_changes_between_members_as_percent_of_their_mean_size": 23.7}, "PBEsol against r²SCAN+rVV10": {"on_each_member's_sign": {"agree": 5, "disagree": 0}, "on_each_pair's_order": {"agree": 10, "disagree": 0}, "mean_difference": 0.766, "mean_absolute_difference_as_percent_of_the_mean_size": 16.5, "mean_absolute_difference_in_changes_between_members_as_percent_of_their_mean_size": 26.8}, "LDA against r²SCAN+rVV10": {"on_each_member's_sign": {"agree": 5, "disagree": 0}, "on_each_pair's_order": {"agree": 10, "disagree": 0}, "mean_difference": 0.848, "mean_absolute_difference_as_percent_of_the_mean_size": 18.2, "mean_absolute_difference_in_changes_between_members_as_percent_of_their_mean_size": 41.3}, "HSE06 against r²SCAN+rVV10": {"on_each_member's_sign": {"agree": 5, "disagree": 0}, "on_each_pair's_order": {"agree": 7, "disagree": 3}, "mean_difference": 0.28, "mean_absolute_difference_as_percent_of_the_mean_size": 8.6, "mean_absolute_difference_in_changes_between_members_as_percent_of_their_mean_size": 85.3}}}, {"quantity": "the wurtzite phase's thickness coupling kt², in %", "methods_and_checks": ["DFT, for one domain at 0 K, from structures that the learned potential PET-MAD proposed. Each functional has its own relaxations. Against measurements, the coupling of stress-free cells in r²SCAN+rVV10 had errors of −4 to +94% (7 values) in AlN and its alloys."], "members": [{"member": "n = 0 (Al48N48)", "r²SCAN+rVV10": 6.8, "r²SCAN": 6.4, "PBEsol": 7.6, "LDA": 7.9, "HSE06": 7.1}, {"member": "n = 1 (Al45Ca2VN48)", "r²SCAN+rVV10": 7.2, "r²SCAN": 6.8, "PBEsol": 8.1, "LDA": 8.6, "HSE06": 7.4}, {"member": "n = 2 (Al42Ca4V2N48)", "r²SCAN+rVV10": 8.0, "r²SCAN": 7.5, "PBEsol": 9.0, "LDA": 9.6, "HSE06": 8.0}, {"member": "n = 4 (Al36Ca8V4N48)", "r²SCAN+rVV10": 7.4, "r²SCAN": 6.6, "PBEsol": 8.7, "LDA": 9.7, "HSE06": 6.7}, {"member": "n = 6 (Al30Ca12V6N48)", "note": "No value in r²SCAN+rVV10. It had 1 of its 24 columns turn over."}, {"member": "n = 8 (Al24Ca16V8N48)", "r²SCAN+rVV10": 2.5, "r²SCAN": 1.7, "PBEsol": 2.9, "LDA": 3.5, "HSE06": 4.0}], "agreement": {"margin": 0.15, "all methods": {"on_each_member's_sign": {"agree": 5, "disagree": 0}, "on_each_pair's_order": {"agree": 7, "disagree": 2, "too_close_to_tell": 1}}, "r²SCAN against r²SCAN+rVV10": {"on_each_member's_sign": {"agree": 5, "disagree": 0}, "on_each_pair's_order": {"agree": 9, "disagree": 1}, "mean_difference": -0.58, "mean_absolute_difference_as_percent_of_the_mean_size": 9.1, "mean_absolute_difference_in_changes_between_members_as_percent_of_their_mean_size": 10.3}, "PBEsol against r²SCAN+rVV10": {"on_each_member's_sign": {"agree": 5, "disagree": 0}, "on_each_pair's_order": {"agree": 10, "disagree": 0}, "mean_difference": 0.88, "mean_absolute_difference_as_percent_of_the_mean_size": 13.8, "mean_absolute_difference_in_changes_between_members_as_percent_of_their_mean_size": 17.2}, "LDA against r²SCAN+rVV10": {"on_each_member's_sign": {"agree": 5, "disagree": 0}, "on_each_pair's_order": {"agree": 9, "disagree": 0, "too_close_to_tell": 1}, "mean_difference": 1.48, "mean_absolute_difference_as_percent_of_the_mean_size": 23.2, "mean_absolute_difference_in_changes_between_members_as_percent_of_their_mean_size": 26.7}, "HSE06 against r²SCAN+rVV10": {"on_each_member's_sign": {"agree": 5, "disagree": 0}, "on_each_pair's_order": {"agree": 8, "disagree": 2}, "mean_difference": 0.26, "mean_absolute_difference_as_percent_of_the_mean_size": 8.5, "mean_absolute_difference_in_changes_between_members_as_percent_of_their_mean_size": 40.5}}}, {"quantity": "the wurtzite phase's C33, in GPa", "methods_and_checks": ["DFT, for one domain at 0 K, from structures that the learned potential PET-MAD proposed. Each functional has its own relaxations. Against measurements, the stiffness of stress-free cells in r²SCAN+rVV10 had errors of −16 to +14% (19 values) in AlN and its alloys."], "members": [{"member": "n = 0 (Al48N48)", "r²SCAN+rVV10": 384.0, "r²SCAN": 384.0, "PBEsol": 354.0, "LDA": 371.0, "HSE06": 381.0}, {"member": "n = 1 (Al45Ca2VN48)", "r²SCAN+rVV10": 344.0, "r²SCAN": 344.0, "PBEsol": 316.0, "LDA": 330.0, "HSE06": 342.0}, {"member": "n = 2 (Al42Ca4V2N48)", "r²SCAN+rVV10": 308.0, "r²SCAN": 308.0, "PBEsol": 282.0, "LDA": 293.0, "HSE06": 306.0}, {"member": "n = 4 (Al36Ca8V4N48)", "r²SCAN+rVV10": 261.0, "r²SCAN": 261.0, "PBEsol": 239.0, "LDA": 248.0, "HSE06": 261.0}, {"member": "n = 6 (Al30Ca12V6N48)", "note": "No value in r²SCAN+rVV10. It had 1 of its 24 columns turn over."}, {"member": "n = 8 (Al24Ca16V8N48)", "r²SCAN+rVV10": 190.0, "r²SCAN": 179.0, "PBEsol": 175.0, "LDA": 186.0, "HSE06": 162.0}], "agreement": {"margin": 1.5, "all methods": {"on_each_member's_sign": {"agree": 5, "disagree": 0}, "on_each_pair's_order": {"agree": 10, "disagree": 0}}, "r²SCAN against r²SCAN+rVV10": {"on_each_member's_sign": {"agree": 5, "disagree": 0}, "on_each_pair's_order": {"agree": 10, "disagree": 0}, "mean_difference": -2.2, "mean_absolute_difference_as_percent_of_the_mean_size": 0.7, "mean_absolute_difference_in_changes_between_members_as_percent_of_their_mean_size": 4.7}, "PBEsol against r²SCAN+rVV10": {"on_each_member's_sign": {"agree": 5, "disagree": 0}, "on_each_pair's_order": {"agree": 10, "disagree": 0}, "mean_difference": -24.2, "mean_absolute_difference_as_percent_of_the_mean_size": 8.1, "mean_absolute_difference_in_changes_between_members_as_percent_of_their_mean_size": 7.6}, "LDA against r²SCAN+rVV10": {"on_each_member's_sign": {"agree": 5, "disagree": 0}, "on_each_pair's_order": {"agree": 10, "disagree": 0}, "mean_difference": -11.8, "mean_absolute_difference_as_percent_of_the_mean_size": 4.0, "mean_absolute_difference_in_changes_between_members_as_percent_of_their_mean_size": 4.9}, "HSE06 against r²SCAN+rVV10": {"on_each_member's_sign": {"agree": 5, "disagree": 0}, "on_each_pair's_order": {"agree": 10, "disagree": 0}, "mean_difference": -7.0, "mean_absolute_difference_as_percent_of_the_mean_size": 2.4, "mean_absolute_difference_in_changes_between_members_as_percent_of_their_mean_size": 12.1}}}]}